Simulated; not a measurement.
{"material": "amorphous SiO₂/largely crystalline HfO₂ with an oxide layer of 75% In and 25% La", "family": "dipole layers between amorphous silica and largely crystalline hafnia", "design": {"dopant": "La", "codopant": "In", "share": 75}, "added_cations_1e14_per_cm2": {"In": 5.44, "La": 1.81}, "method": "Learned potentials made this structure. NEP89 quenched the two films, and PET-MAD relaxed them, and then, with every mass set to 25 u, melted the middle of the stack at 5000 K, held it at 3200 K for 4.5 ps, cooled it to 1400 K in 9 ps and then to 100 K, and relaxed it. r²SCAN at 500 eV (PAW, Γ point, dipole correction) then relaxed it for up to 12 steps, towards 0.12 eV/Å. Atoms tagged 0 stayed where the potentials put them, and those tagged 2 moved as one body. The undoped stacks' and crystalline oxides' values were calculated beforehand in the DFT code, with the same PAW files. A threshold shift is the vacuum step of a blank, which is the same stack with a layer of HfO₂, less this stack's.", "check_against_measurements": "This method missed its check: for six elements, differences between mean shifts were 0.32 V off, where 0.25 was allowed and predicting no change gives 0.44. That supports a large change's direction, and not its size. The other quantities are unchecked. No measured shift was compared for In.", "limits": "There is no silicon channel, gate metal or fixed charge, and the layer was put at the interface by hand. The potentials have no explicit long-range electrostatics. PET-MAD's energies favour large dipoles more than r²SCAN's do, so it probably exaggerates differences between layers. The slab's free faces can set its gap. The melt's height is fixed by an assumed volume for each oxide, which the added thickness mostly repeats.", "note": "This is one small glass. Its step scatters from glass to glass by 0.6 to 1.2 V, depending on the layer, so only the mean of many is a prediction. A state's shares are as the DFT code divides it among the atoms, and another division would give other shares.", "zero_of_the_shifts": "The blank only adds HfO₂ to HfO₂, which should shift nothing, yet its vacuum step lies 0.26 ± 0.05 V from that of the stack with no layer, for an unknown cause. So the zero of these shifts is unsure by about that much, and those from the blank were mostly more negative than the measured ones. This layer's mean shift is negative from the blank and positive from the stack with no layer, so the calculation doesn't show which way it moves a threshold.", "threshold_shift_of_all_cells_V": {"mean": -0.252, "standard_error": 0.069, "cells": 127, "mean_from_the_stack_with_no_layer": 0.016}, "r2SCAN": {"vacuum_step_hafnia_less_silica_eV": -1.112, "slab_gap_eV": 3.253, "highest_filled_state_shares": {"O": 0.95, "Si": 0.0, "Hf": 0.02, "In": 0.02, "La": 0.0}, "lowest_empty_state_shares": {"O": 0.56, "Si": 0.03, "Hf": 0.04, "In": 0.34, "La": 0.03}, "threshold_shift_V": 0.095, "largest_force_left_eV_per_angstrom": 0.093, "dopants": {"In": {"effective_coordination_number": 4.54, "oxygen_bond_angstrom": 2.108, "share_of_its_oxygens_on_Si": 0.36, "share_of_its_oxygens_on_Hf": 0.5}, "La": {"effective_coordination_number": 4.86, "oxygen_bond_angstrom": 2.414, "share_of_its_oxygens_on_Si": 0.44, "share_of_its_oxygens_on_Hf": 0.33}}, "Si_O_Si_bridges": 42, "oxygens_on_one_Si": 11, "O_O_bonds": 0}, "structure_from_the_learned_potentials": {"cell_angstrom": [10.5, 10.5, 29.0], "elements": "O Si O O O Si Si Si Si O O Si O O O O Si O O O O O O Si O Si O O O O O Si O O O O Si O O Si O O Si O Si Si O O O Si Si Si Si O Si Si O Si O O O Si Si O O O O O O O O O O Hf O O O Hf Hf Hf O O O Hf O O O O Hf Hf Hf Hf O Hf Hf O O O O O Hf Hf O O O Hf Hf Hf O O O O O O O Hf O O O O O O O Hf O O Hf Hf Hf O O Hf O O O O Hf O O O O O O Hf O O In O In In In O In O In O O O La O O La O O", "tags": "10011101111111000001100011010111011110101011100001010001110100000111000122221112212121111111212211222121222122221112111221121212211122112211221211111111111111111111", "positions_angstrom": [[4.561, 9.844, 12.137], [4.524, 10.298, 5.708], [1.972, 4.996, 6.254], [3.086, 10.415, 9.565], [1.028, 4.155, 9.59], [2.743, 2.926, 12.348], [3.104, 3.962, 6.824], [9.524, 6.38, 11.701], [5.816, 9.863, 11.154], [1.05, 8.653, 9.959], [9.598, 7.936, 12.301], [1.647, 10.142, 10.273], [3.498, 1.613, 12.936], [7.54, 2.354, 9.351], [4.598, 0.019, 7.346], [3.506, 0.895, 5.045], [0.924, 6.164, 6.719], [7.426, 4.479, 6.101], [9.435, 8.549, 8.418], [1.133, 2.742, 12.554], [8.572, 0.056, 9.704], [1.912, 10.171, 6.65], [0.801, 6.593, 8.288], [9.848, 1.529, 6.052], [0.064, 6.79, 14.853], [7.995, 8.046, 12.643], [3.828, 8.836, 5.484], [8.945, 2.054, 11.531], [4.62, 3.964, 6.157], [3.297, 4.287, 13.03], [3.059, 5.645, 10.749], [0.032, 7.656, 9.203], [3.237, 8.404, 8.002], [7.174, 4.382, 13.483], [6.962, 8.924, 11.854], [5.45, 10.275, 15.834], [3.24, 0.011, 12.791], [7.57, 10.186, 7.301], [5.236, 5.861, 12.289], [2.565, 8.672, 6.528], [10.314, 9.296, 14.908], [9.697, 3.078, 6.459], [6.69, 5.167, 12.182], [6.534, 0.815, 11.181], [9.417, 7.962, 15.132], [2.15, 1.126, 5.928], [9.974, 0.565, 7.365], [9.91, 5.659, 6.335], [6.497, 2.114, 6.688], [2.617, 4.384, 9.783], [7.138, 0.727, 6.118], [7.925, 1.304, 10.502], [8.919, 4.444, 6.807], [8.658, 4.427, 8.425], [4.135, 9.626, 8.631], [7.343, 3.942, 9.26], [5.397, 9.333, 9.658], [3.568, 5.74, 12.313], [6.092, 4.233, 8.303], [1.947, 10.18, 11.876], [2.488, 2.455, 6.824], [8.942, 10.105, 8.183], [6.124, 3.7, 6.76], [1.508, 7.546, 6.045], [8.492, 1.073, 5.273], [7.038, 4.509, 10.74], [0.656, 0.792, 9.841], [9.729, 6.612, 10.153], [3.309, 4.565, 8.289], [6.03, 0.002, 5.172], [0.724, 1.404, 5.195], [3.064, 3.066, 10.723], [3.611, 2.749, 22.137], [5.361, 3.866, 22.419], [0.114, 5.276, 21.937], [5.354, 5.236, 23.887], [5.377, 9.389, 20.325], [7.112, 0.235, 19.833], [7.077, 5.505, 19.832], [7.114, 1.283, 23.528], [7.112, 0.026, 21.946], [5.38, 4.114, 20.184], [1.86, 10.486, 23.9], [1.886, 2.646, 17.754], [7.109, 8.0, 22.129], [5.36, 1.404, 19.944], [3.723, 9.424, 18.343], [2.886, 6.93, 13.122], [1.963, 8.074, 18.449], [3.581, 0.356, 19.777], [0.237, 5.474, 19.853], [8.844, 2.867, 18.738], [3.6, 5.276, 21.937], [5.297, 2.868, 18.439], [8.865, 3.864, 22.421], [8.858, 5.239, 23.888], [1.814, 9.395, 20.16], [5.356, 6.648, 20.208], [8.867, 10.487, 23.898], [5.362, 10.487, 23.901], [5.359, 9.117, 22.428], [3.549, 5.411, 19.802], [3.608, 0.025, 21.944], [1.777, 1.051, 16.416], [0.114, 2.749, 22.139], [3.605, 6.528, 23.522], [1.862, 3.867, 22.425], [0.118, 0.261, 19.776], [0.113, 0.027, 21.94], [0.108, 8.001, 22.132], [5.365, 2.429, 23.948], [1.854, 7.68, 23.952], [8.867, 1.41, 20.136], [7.772, 6.49, 12.022], [7.095, 9.291, 18.398], [3.613, 1.28, 23.528], [0.015, 4.103, 18.362], [8.829, 4.124, 20.331], [10.464, 9.435, 18.156], [1.864, 2.429, 23.955], [5.359, 7.677, 23.95], [1.892, 6.689, 20.015], [8.756, 1.406, 15.391], [7.106, 6.53, 23.517], [8.766, 7.693, 16.556], [7.104, 5.275, 21.933], [5.344, 8.044, 18.781], [8.86, 9.117, 22.424], [0.114, 1.278, 23.528], [10.334, 1.599, 18.052], [1.834, 1.416, 19.648], [8.794, 8.098, 18.518], [7.116, 2.75, 22.134], [8.855, 7.679, 23.949], [2.905, 9.834, 14.212], [1.853, 4.202, 20.324], [1.857, 9.117, 22.425], [3.607, 8.0, 22.138], [3.562, 4.017, 18.285], [7.209, 4.159, 18.296], [1.858, 5.237, 23.899], [8.863, 2.43, 23.955], [7.221, 1.571, 18.18], [0.107, 6.531, 23.522], [8.897, 4.497, 15.778], [7.99, 7.991, 14.244], [3.474, 10.342, 16.28], [3.697, 6.876, 18.271], [0.298, 2.598, 10.623], [1.819, 8.04, 14.469], [6.796, 1.21, 16.066], [5.824, 3.092, 16.393], [0.184, 5.33, 16.488], [6.851, 6.76, 18.141], [10.344, 0.325, 16.323], [0.328, 6.759, 18.06], [2.23, 8.461, 16.446], [3.781, 1.535, 17.944], [6.837, 5.124, 16.071], [8.891, 9.369, 20.253], [1.423, 3.76, 16.16], [9.445, 3.251, 13.81], [9.992, 5.068, 12.394], [8.877, 6.604, 19.854]]}, "structure_after_r2SCAN": {"cell_angstrom": [10.5, 10.5, 29.0], "elements": "O Si O O O Si Si Si Si O O Si O O O O Si O O O O O O Si O Si O O O O O Si O O O O Si O O Si O O Si O Si Si O O O Si Si Si Si O Si Si O Si O O O Si Si O O O O O O O O O O Hf O O O Hf Hf Hf O O O Hf O O O O Hf Hf Hf Hf O Hf Hf O O O O O Hf Hf O O O Hf Hf Hf O O O O O O O Hf O O O O O O O Hf O O Hf Hf Hf O O Hf O O O O Hf O O O O O O Hf O O In O In In In O In O In O O O La O O La O O", "tags": "10011101111111000001100011010111011110101011100001010001110100000111000122221112212121111111212211222121222122221112111221121212211122112211221211111111111111111111", "positions_angstrom": [[4.596, 9.783, 12.096], [4.524, 10.298, 5.708], [1.972, 4.996, 6.254], [3.088, 10.403, 9.569], [1.041, 4.154, 9.579], [2.779, 2.89, 12.308], [3.104, 3.962, 6.824], [9.534, 6.33, 11.655], [5.847, 9.83, 11.111], [1.043, 8.636, 9.962], [9.627, 7.885, 12.256], [1.645, 10.123, 10.275], [3.565, 1.58, 12.855], [7.545, 2.34, 9.339], [4.598, 0.019, 7.346], [3.506, 0.895, 5.045], [0.924, 6.164, 6.719], [7.426, 4.479, 6.101], [9.435, 8.549, 8.418], [1.175, 2.683, 12.525], [8.576, 0.048, 9.703], [1.912, 10.171, 6.65], [0.801, 6.593, 8.288], [9.848, 1.529, 6.052], [0.08, 6.821, 14.764], [8.025, 8.015, 12.583], [3.828, 8.836, 5.484], [8.947, 2.038, 11.526], [4.62, 3.964, 6.157], [3.315, 4.248, 13.01], [3.068, 5.632, 10.75], [0.023, 7.651, 9.198], [3.237, 8.404, 8.002], [7.191, 4.326, 13.459], [7.006, 8.871, 11.756], [5.491, 10.306, 15.734], [3.289, -0.017, 12.741], [7.57, 10.186, 7.301], [5.255, 5.816, 12.275], [2.565, 8.672, 6.528], [10.336, 9.333, 14.793], [9.697, 3.078, 6.459], [6.704, 5.124, 12.17], [6.545, 0.791, 11.172], [9.448, 8.0, 15.045], [2.15, 1.126, 5.928], [9.974, 0.565, 7.365], [9.91, 5.659, 6.335], [6.497, 2.114, 6.688], [2.626, 4.38, 9.777], [7.138, 0.727, 6.118], [7.93, 1.296, 10.495], [8.919, 4.444, 6.807], [8.658, 4.427, 8.425], [4.135, 9.626, 8.631], [7.348, 3.927, 9.248], [5.418, 9.321, 9.616], [3.59, 5.706, 12.307], [6.092, 4.233, 8.303], [1.969, 10.132, 11.872], [2.488, 2.455, 6.824], [8.942, 10.105, 8.183], [6.124, 3.7, 6.76], [1.508, 7.546, 6.045], [8.492, 1.073, 5.273], [7.056, 4.477, 10.732], [0.659, 0.783, 9.856], [9.686, 6.6, 10.109], [3.309, 4.565, 8.289], [6.03, 0.002, 5.172], [0.724, 1.404, 5.195], [3.091, 3.056, 10.688], [3.638, 2.852, 22.032], [5.388, 3.968, 22.313], [0.141, 5.379, 21.831], [5.382, 5.339, 23.782], [5.397, 9.486, 20.215], [7.14, 0.314, 19.731], [7.1, 5.58, 19.726], [7.141, 1.386, 23.423], [7.139, 0.129, 21.841], [5.4, 4.208, 20.073], [1.887, 10.589, 23.795], [1.928, 2.696, 17.634], [7.136, 8.103, 22.024], [5.394, 1.495, 19.84], [3.75, 9.492, 18.244], [2.948, 6.896, 13.143], [1.984, 8.137, 18.368], [3.614, 0.431, 19.679], [0.262, 5.544, 19.753], [8.875, 2.939, 18.634], [3.626, 5.379, 21.832], [5.32, 2.94, 18.34], [8.892, 3.967, 22.316], [8.885, 5.342, 23.783], [1.846, 9.488, 20.061], [5.39, 6.743, 20.123], [8.894, 10.59, 23.793], [5.389, 10.59, 23.796], [5.386, 9.22, 22.323], [3.572, 5.485, 19.702], [3.635, 0.128, 21.839], [1.823, 1.082, 16.333], [0.141, 2.852, 22.034], [3.632, 6.63, 23.417], [1.889, 3.97, 22.32], [0.148, 0.351, 19.68], [0.14, 0.13, 21.835], [0.134, 8.104, 22.027], [5.392, 2.532, 23.842], [1.881, 7.783, 23.846], [8.901, 1.497, 20.036], [7.794, 6.438, 12.028], [7.124, 9.354, 18.309], [3.64, 1.383, 23.423], [0.043, 4.164, 18.266], [8.855, 4.209, 20.22], [10.493, 9.501, 18.062], [1.891, 2.532, 23.85], [5.386, 7.78, 23.845], [1.912, 6.774, 19.928], [8.789, 1.41, 15.3], [7.133, 6.633, 23.412], [8.814, 7.754, 16.476], [7.131, 5.378, 21.827], [5.37, 8.108, 18.686], [8.886, 9.22, 22.319], [0.14, 1.381, 23.423], [10.359, 1.66, 17.934], [1.866, 1.5, 19.536], [8.821, 8.179, 18.431], [7.142, 2.853, 22.029], [8.882, 7.782, 23.844], [2.971, 9.832, 14.173], [1.878, 4.286, 20.218], [1.884, 9.22, 22.32], [3.634, 8.103, 22.033], [3.581, 4.077, 18.188], [7.231, 4.212, 18.202], [1.885, 5.34, 23.793], [8.89, 2.533, 23.85], [7.255, 1.626, 18.073], [0.134, 6.634, 23.416], [8.954, 4.518, 15.708], [8.006, 8.022, 14.181], [3.524, 10.377, 16.204], [3.723, 6.937, 18.185], [0.291, 2.604, 10.608], [1.836, 8.074, 14.397], [6.823, 1.249, 15.98], [5.849, 3.128, 16.293], [0.229, 5.384, 16.404], [6.858, 6.811, 18.02], [10.399, 0.34, 16.236], [0.365, 6.813, 17.969], [2.247, 8.492, 16.367], [3.826, 1.592, 17.831], [6.872, 5.157, 15.969], [8.927, 9.46, 20.147], [1.457, 3.808, 16.052], [9.499, 3.215, 13.796], [10.028, 5.004, 12.298], [8.894, 6.686, 19.748]]}, "run_times": ["melt and quench of 2 cells with the learned potential PET-MAD, 64 runs (164 atoms): 2,007 to 5,425 s each on 4 vCPUs (AMD EPYC, Intel Xeon).", "r²SCAN relaxation, 127 runs (164 atoms): 134 to 1,088 s each on 16 vCPUs (AMD EPYC, Intel Xeon).", "HSE06 single point, 4 runs (164 atoms): 428 to 749 s each on 16 vCPUs (AMD EPYC)."]}